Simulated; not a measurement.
{"formula": "Cu2AuF6", "space_group": "C2/c", "property": "orbital make-up of the electronic states", "method": {"name": "r²SCAN+U (U = 3 eV on Cu), with Löwdin's projections of the states", "program": "our DFT code", "known_error": "In our tests on eleven compounds of Cr to Ni, VASP's U, which acts on other orbitals than our DFT code's, gave the d states 1 to 9 points more of the valence edge, in one made the lowest empty state another band's, and moved the d states' centre up by up to 0.4 eV and the anion's p down by up to 0.6 in the five where those were compared, while another choice of orbitals often changes a share by 10 to 60% of itself."}, "notes": ["Our DFT code projects the states on free atoms' orbitals, made orthogonal by Löwdin's method, and our own script averages over energy, so counts and shares are approximate.", "A shell's centre is the mean energy of the middle 80% of its filled states, over all its element's atoms, and its marks are the means around their 10% and 90% points. Its count includes its share of the bonds, so a formally empty shell has one too.", "What a shell has below the lowest energy that is counted, as in the 2s bands of N, O and F, is left out, so its count can be short.", "Energies are from the valence-band top, and states are counted down to −12 eV. A shell may have gaps between its marks, so its centre is a mean and needn't be a level. Weight in a distant band can pull a mark far out, and the centre too.", "The U lowers the filled states of the shell that it acts on and raises the empty ones, so these figures depend on its size.", "The shares of the highest filled and the lowest empty state are means over any states that are degenerate with them. Those within 0.3 eV can differ, since a flatter band nearby can outweigh that state.", "The rest of the states lies in shells that aren't named, such as most elements' outer s, or in no orbital, as between the atoms. Most metals' empty p shells aren't projected on, so their neighbours' counts and shares take in part of that weight.", "These states are calculated without spin–orbit coupling, which would split Au 5d.", "The remaining notes are on the crystal's structure and ground state.", "r²SCAN+U can choose the wrong magnetic order, or give one to a crystal that really has none.", "Where Cu is beyond divalent, the gap and the moments can be false: r²SCAN with a U gave both to LaCuO₃, whose films are paramagnetic metals (Wang et al., arXiv:2504.07369, 2025)."], "caution": "The crystal's structure or ground state is in some doubt; see the notes after the results.", "values": {"filled_shells": {"Cu 3d": {"electrons_per_atom": 9.1, "centre_eV": -4.0, "lower_mark_eV": -6.5, "upper_mark_eV": -2.3}, "Au 5d": {"electrons_per_atom": 9.1, "centre_eV": -2.36, "lower_mark_eV": -5.7, "upper_mark_eV": -0.9}, "F 2p": {"electrons_per_atom": 5.7, "centre_eV": -4.22, "lower_mark_eV": -6.4, "upper_mark_eV": -1.9}}, "shares_within_0.3_eV_of_the_valence_band_top_percent": {"Au 5d": 50, "F 2p": 38, "Cu 3d": 7, "the rest": 4}, "shares_within_0.3_eV_of_the_conduction_band_bottom_percent": {"Au 5d": 55, "F 2p": 29, "Cu 3d": 10, "the rest": 5}, "shares_of_the_highest_filled_state_percent": {"Au 5d": 47, "F 2p": 39, "Cu 3d": 11, "the rest": 3}, "shares_of_the_lowest_empty_state_percent": {"Au 5d": 66, "F 2p": 28, "Cu 3d": 1, "the rest": 6}}, "structure": {"cell": {"a": 8.929, "b": 10.247, "c": 5.832, "beta": 105.73}, "sites": [["Cu", "8f", 0.1347, 0.0861, 0.1183], ["Au", "4e", 0, 0.3995, 0.25], ["F", "8f", 0.0897, 0.0904, 0.5069], ["F", "8f", 0.1566, 0.2655, 0.1725], ["F", "8f", 0.1571, 0.451, 0.7256]], "relaxed_in": "r²SCAN+U (U = 3 eV on Cu)", "starting_structure": "a calculated one from the Alexandria database"}, "ground_state": {"method": "r²SCAN+U", "program": "our DFT code", "energy_above_hull_meV_per_atom": 125, "magnetic_order": "antiferromagnetic"}, "notes_on_the_results": {"notes": ["The remaining notes are on the crystal's structure and ground state.", "The electrons with a U may settle in several states, and this is the lowest that a search found in this cell.", "The crystal has moments on Au, which has no U, and in our tests on such compounds the gap in r²SCAN+U was typically a third of HSE06's."]}, "run_times": {"this_property": ["Our DFT code, r²SCAN+U single point with density of states (18 atoms, 80 k-points, 810-point k-mesh for the density of states, spin-polarised): 2.5 min on 16 vCPUs (AMD EPYC)."]}}